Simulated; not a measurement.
{"material": "amorphous Ti₄₉Ta₃₁Al₂₀ oxide", "nominal_atomic_percent": {"Al": 6.55, "O": 67.27, "Ta": 10.15, "Ti": 16.04}, "how_its_cells_were_made": "The learned potential PET-MAD-S 1.6 cooled 6 melts of about 100 atoms (starting temperature 3800 to 4200 K) at 84 to 93 K/ps, with its pressure corrected to DFT's, to 45% of their starting temperature, and then to 300 K in a few ps. VASP, in r²SCAN+rVV10 without spin, then relaxed each glass's atoms and volume at 0 K. Springs kept the hot anions from pairing. So fast a quench leaves more disorder than a real glass has, and the composition may really crystallise or unmix.", "cell": "Number 2 of 6. One cell's values scatter about the glass's.", "atoms_in_the_cell": {"Al": 6, "O": 66, "Ta": 10, "Ti": 16}, "structure": {"method": "A learned potential's quench, last relaxed in r²SCAN+rVV10 by our DFT code.", "cubic_cell_side_angstrom": 10.527, "positions_angstrom": {"Al": [[10.51, 0.06, 1.02], [4.57, 1.86, 6.67], [6.83, 3.26, 5.3], [4.83, 2.38, 0.62], [4.98, 10.18, 1.15], [5.25, 5.05, 6.79]], "O": [[6.25, 6.6, 3.03], [0.71, 0.86, 2.57], [7.06, 9.41, 8.47], [1.75, 0.52, 8.16], [9.04, 2.98, 1.43], [4.1, 3.82, 1.49], [2.46, 7.72, 2.04], [5.28, 3.37, 9.62], [1.58, 6.18, 7.28], [10.0, 3.64, 3.66], [9.95, 9.39, 2.18], [2.65, 9.83, 3.67], [6.38, 5.9, 5.73], [9.39, 10.42, 4.71], [10.3, 8.4, 6.83], [0.04, 6.82, 1.38], [8.22, 3.99, 6.2], [9.95, 2.21, 5.9], [8.94, 0.28, 7.5], [7.7, 7.8, 6.38], [0.68, 1.38, 10.52], [8.92, 0.8, 0.38], [10.33, 2.38, 8.28], [1.15, 5.59, 4.65], [1.45, 0.73, 5.34], [1.05, 3.75, 6.39], [1.44, 4.49, 2.2], [2.63, 8.07, 9.14], [0.26, 8.13, 4.14], [3.07, 2.16, 0.03], [6.63, 5.19, 8.15], [8.6, 5.21, 0.21], [5.98, 5.8, 0.61], [5.59, 3.31, 6.56], [9.65, 5.93, 6.05], [6.03, 0.93, 0.36], [4.05, 5.79, 7.87], [4.52, 1.18, 5.05], [3.91, 5.61, 3.17], [2.26, 4.08, 9.1], [9.5, 8.82, 9.66], [4.52, 7.65, 4.81], [2.97, 2.51, 7.05], [8.07, 2.93, 9.2], [7.39, 1.62, 5.62], [1.34, 9.55, 0.32], [5.03, 8.87, 2.41], [8.11, 7.67, 1.15], [5.77, 8.77, 0.1], [2.82, 5.92, 0.28], [3.88, 10.19, 10.22], [5.04, 0.75, 7.91], [2.7, 2.86, 3.86], [8.54, 6.84, 8.49], [7.87, 8.43, 3.71], [3.66, 4.79, 5.7], [6.2, 3.85, 3.79], [2.28, 8.16, 6.03], [7.3, 0.78, 2.86], [8.99, 5.83, 3.03], [4.3, 1.05, 2.14], [0.37, 3.97, 0.14], [6.28, 9.59, 5.22], [0.48, 6.64, 9.6], [4.72, 8.44, 7.57], [6.52, 3.28, 1.21]], "Ta": [[9.99, 4.56, 1.93], [0.56, 10.2, 3.96], [5.29, 9.68, 8.8], [2.41, 4.1, 0.5], [1.72, 7.53, 0.23], [6.82, 4.32, 9.86], [8.85, 8.92, 7.94], [6.38, 7.71, 4.82], [2.53, 4.51, 7.35], [9.38, 7.69, 2.81]], "Ti": [[0.74, 7.19, 5.84], [9.33, 6.89, 10.19], [7.55, 1.63, 1.31], [5.49, 4.84, 2.48], [7.58, 0.12, 4.55], [1.2, 1.76, 6.86], [8.0, 6.01, 6.9], [2.64, 4.68, 4.04], [2.25, 0.54, 9.88], [9.83, 2.53, 10.11], [10.07, 4.17, 5.34], [3.12, 7.48, 7.52], [3.36, 1.19, 3.74], [3.55, 8.27, 3.33], [6.32, 7.47, 1.3], [8.76, 2.05, 7.24]]}}, "density": {"method": "The volume that VASP's r²SCAN+rVV10 gave after the learned potential's quench.", "known_error": "It was 4% from the measured density (root mean square) in 45 oxide glasses and dense films.", "g_per_cm3": 5.4}, "thermal_conductivity": {"method": "Calculated by the harmonic theory of Allen and Feldman, in r²SCAN+rVV10 without spin, by our plane-wave PAW DFT code. That relaxed the cell's atoms again at its volume, to 0.003 eV/Å, and found its force constants by perturbation theory, at 500 eV and Γ. They were interpolated to 4×4×4 wavevectors, with the long-ranged forces of the Born charges. A mode's diffusivity sums its couplings to the others by the heat flux, and we gave that sum's delta function a Gaussian's standard deviation of 1.3 meV, which is four spacings of the lower half of the modes. The modes have Bose–Einstein statistics, and the structure is frozen at every temperature. Anharmonicity, the long free paths of sound waves, any electrons' heat and a film's interfaces are left out.", "known_error": "It usually reads low, and it failed its check on films. For about 55 bulk oxide glasses at room temperature, it gave a median 0.8 of the measured value, and 0.65 to 1.1 for eight in ten. About a quarter of those were measured as diffusivities, which we multiplied by our own heat capacities. For 19 oxide and nitride films the median was 0.8 too, but that range was 0.5 to 1.6, and it predicted the changes between one laboratory's films no better than assuming none. In–Zn and In–Ga–Zn oxides read 0.45 to 0.75, and no oxide of Hf or Zr could be checked. Other temperatures are nearly unchecked, and the cold values can be much lower still, as Si₃N₄'s was at 100 K.", "at_300_k_w_per_m_k": 0.971, "along_x_y_and_z_at_300_k_w_per_m_k": [0.983, 0.978, 0.953], "by_temperature_w_per_m_k": {"100 K": 0.431, "150 K": 0.63, "200 K": 0.78, "250 K": 0.89, "300 K": 0.971, "400 K": 1.08, "500 K": 1.14, "600 K": 1.17}}, "dielectric_response": {"method": "Perturbation theory in r²SCAN+rVV10 by our DFT code, on a shifted 2×2×2 mesh, with the ions' part from the harmonic modes at Γ. One soft mode can dominate that part in a cell.", "known_error": "These weren't themselves checked against measurements. In 356 oxide cells both constants were a median 2% above those of a method in VASP, whose static constant erred by about 25% against measured oxides. That one was 1.6 to 1.8 times too high for five of nine films with much La or Zr, and only 0.4 to 0.6 of the four highest measured constants, those of Nb₂O₅, SrTa₂O₆, LaLuO₃ and a bismuth borate.", "electronic_dielectric_constant": 4.72, "static_dielectric_constant": 21.5, "mean_born_charges_e": {"Al": 3.32, "O": -2.47, "Ta": 6.37, "Ti": 4.96}}, "run_times": ["r²SCAN+rVV10 relaxation, perturbation theory with a field and Allen–Feldman sums in our DFT code (98 atoms): 560 s on 16 vCPUs (AMD EPYC)."]}